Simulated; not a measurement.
{"formula": "RbNa2CuS2", "space_group": "I4/mmm", "property": "spin–orbit splittings at the band edges", "method": {"name": "r²SCAN with spin–orbit coupling", "program": "dft", "known_error": "In our tests on 11 semiconductors with no atom heavier than tellurium, r²SCAN's split-off energies were typically 5% under the measured ones (in Carrier and Wei, arXiv:cond-mat/0403409), while its gaps are usually too narrow, and its spin splittings have had only one test against measurement (Sakano et al., arXiv:1205.3005)."}, "notes": ["The bands, and so the gap, were made self-consistent with spin–orbit coupling, with no atom moved.", "The crystal has an inversion, which with time reversal keeps every level twofold, so no band's spins are split.", "Coordinates of k are in the reciprocal axes of the conventional cell.", "The remaining notes are on the crystal's structure and ground state.", "r²SCAN+rVV10 puts Cu's and Ag's filled d levels too high, so such a compound's gap is typically 0.6 to 1.1 eV too narrow, and can close."], "values": {"r²SCAN_gap_without_the_coupling_eV": 2.41, "r²SCAN_gap_with_the_coupling_eV": 2.37, "valence_top_at": "zone-boundary point k = (0, 0, 1)", "conduction_bottom_at": "Γ", "valence_spin_splitting_meV": 0, "valence_spin_splitting_coefficient_α_eV_Å": 0, "conduction_spin_splitting_meV": 0, "conduction_spin_splitting_coefficient_α_eV_Å": 0}, "structure": {"cell": {"a": 4.798, "c": 13.795}, "sites": [["Rb", "2a", 0, 0, 0], ["Na", "4d", 0, 0.5, 0.25], ["Cu", "2b", 0, 0, 0.5], ["S", "4e", 0, 0, 0.3481]], "relaxed_in": "r²SCAN+rVV10", "starting_structure": "a calculated one, made by putting other elements into a structure from the Materials Project or the Crystallography Open Database and relaxing it with the learned potential PET-OMat"}, "ground_state": {"method": "r²SCAN+rVV10", "program": "dft", "energy_above_hull_meV_per_atom": 29, "magnetic_order": "none"}, "notes_on_the_results": {"notes": ["Without the coupling, neither edge is a threefold level that lies clear of the other bands, so no split-off energy is given.", "The remaining notes are on the crystal's structure and ground state.", "The crystal's relaxation began in space group I4mm with 6 atoms in the primitive cell, and ended within 0.03 Å of the higher symmetry of space group I4/mmm."]}, "run_times": {"this_property": ["r²SCAN single point, 2 runs (6 atoms): 5 s (75 k-points) and 11 s (243 k-points) on 4 vCPUs.", "r²SCAN single point with band energies, 2 runs (6 atoms, 75 k-points): 3 s (bands at 13 k-points) and 9 s (bands at 55 k-points) on 4 vCPUs (AMD EPYC).", "r²SCAN+SOC single point with band energies (6 atoms, 75 k-points, with a search for the band edges over many further k-points): 10 s on 16 vCPUs (Intel Xeon).", "Together these used 4.5 vCPU-minutes."]}}